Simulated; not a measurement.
{"material": "amorphous Ti₀.₇Nd₀.₃O₁.₈₅ on GaN", "family": "amorphous insulators on GaN and silicon carbide", "design": {"channel": "GaN", "host": "Ti", "guest": "Nd", "share": 0.3, "nitrogen": 0}, "what": "one periodic stack of amorphous Ti₀.₇Nd₀.₃O₁.₈₅ and GaN(0001), with two interfaces", "formula": "Ga120Nd12Ti28H18N120O83", "method": "Quenched from the melt with the learned potential PET-MAD, and partly relaxed in r²SCAN (our DFT code) with the channel's inner planes held. The barriers use this stack's line-up, HSE06 edges for the channel, and dielectric-dependent PBE0 edges for the vibrating glass. The channel is two mirrored halves, whose backs are capped with hydrogen and face each other across a gap.", "check_against_measurements": {"summary": "Barriers for holes were compared with 18 photoemission values from three groups, mostly of simple oxides on GaN. A change of insulator within one group's values was 0.63 eV off, against 1.03 eV for predicting no change, but among the metal oxides alone it was hardly better than predicting no change. Barriers for electrons failed the same check (1.6 eV off, no better than no change), and oxynitrides, the interface's own dipole and the other properties are unchecked.", "properties": {"barrier for holes": {"bar": "missed, with an error in a change of 0.63 eV, where 0.5 was allowed and predicting no change gives 1.03", "least_change_taken_as_resolved": "0.65 eV"}}, "failed": {"barrier for electrons": "an error in a change of 1.63 eV, against a bar of 0.50 and 1.60 for predicting no change"}}, "known_limit": "Against 12 measured cases on GaN and SiC, ten of this method's conduction edges were within about 0.8 eV, as often high as low. MgO's was about 3 eV too low, and that of an oxide of Al and Ti 1.5 eV too high. So a change in the barrier for electrons between insulators was no better than predicting none. Where our DFT code holds a lanthanide's 4f shell in the core, it uses pslibrary's PAW files with an added f projector. That projector was set by agreement with VASP, so a repeat in VASP isn't wholly independent.", "caveats": ["The learned potential treated Nd as La. DFT has Nd with its 4f shell in the core, so the edges leave out any 4f levels.", "By our own rule, a cell is partly crystallised if its cations' strongest Bragg peak is over half a perfect crystal's. Glassy ones have 0.15 to 0.4 of it, and some lie between.", "The hybrid's gaps of these glasses can miss those of real films by about 2 eV either way. Silica's is 9.9 eV against a measured 8.9 (Afanas'ev and Stesmans, 2000), and MgO's barriers on GaN are 2.3 eV for holes and 0.1 for electrons, against a measured 1.2 and 2.8 (Supardan and colleagues, 2019)."], "against_photoemission": "This very pair wasn't compared. In the check's TiO₂ on GaN, the insulator's conduction edge over the channel's valence edge is 0.53 eV above one group's measured value, and the barrier for holes is 0.34 eV above one group's measured value. This design may miss by another amount.", "quench_ps": 13.8, "partly_crystallised": false, "strongest_bragg_peak_of_the_cations": 0.245, "barriers_ev": {"electrons": 0.771, "holes": 1.038}, "r2scan_gap_at_one_k_point_ev": 2.235, "largest_force_left_ev_angstrom": 0.08, "structure_from_learned_potential": {"lattice_angstrom": [[9.567, 5.524, 0.0], [-9.567, 5.524, 0.0], [0.0, 0.0, 46.646]], "sites_fractional": [["Ga", 0.9942, 0.5007, 0.6002], ["Ga", 0.1634, 0.8315, 0.599], ["Ga", 0.9984, 0.9963, 0.6015], ["Ga", 0.1664, 0.3414, 0.6], ["Ga", 0.3312, 0.6688, 0.5987], ["Ga", 0.3273, 0.1659, 0.6042], ["Ga", 0.4983, 0.5005, 0.6023], ["Ga", 0.6622, 0.8309, 0.6011], ["Ga", 0.4953, 0.9978, 0.6002], ["Ga", 0.6602, 0.3316, 0.6027], ["Ga", 0.8263, 0.6669, 0.6016], ["Ga", 0.8281, 0.1636, 0.6001], ["N", 0.1617, 0.6654, 0.586], ["N", 0.331, 0.0021, 0.5879], ["N", 0.1627, 0.1691, 0.5889], ["N", 0.3344, 0.5029, 0.5872], ["N", 0.499, 0.8343, 0.5866], ["N", 0.4923, 0.3313, 0.5886], ["N", 0.6608, 0.666, 0.5868], ["N", 0.8318, 0.9971, 0.5881], ["N", 0.6625, 0.1651, 0.5878], ["N", 0.8266, 0.4995, 0.5884], ["N", 0.9963, 0.8309, 0.5875], ["N", 0.9938, 0.3319, 0.5875], ["Ga", 0.1659, 0.6665, 0.5448], ["Ga", 0.3335, 0.0012, 0.5458], ["Ga", 0.1668, 0.1669, 0.5464], ["Ga", 0.3346, 0.5004, 0.5454], ["Ga", 0.5005, 0.8337, 0.5452], ["Ga", 0.4986, 0.333, 0.5466], ["Ga", 0.6655, 0.6663, 0.5456], ["Ga", 0.8332, 0.9992, 0.5459], ["Ga", 0.6661, 0.1669, 0.5458], ["Ga", 0.8319, 0.4999, 0.5462], ["Ga", 0.999, 0.8327, 0.5456], ["Ga", 0.9992, 0.3331, 0.5455], ["N", 0.0, 0.5, 0.5321], ["N", 0.1667, 0.8333, 0.5321], ["N", 0.0, 0.0, 0.5321], ["N", 0.1667, 0.3333, 0.5321], ["N", 0.3333, 0.6667, 0.5321], ["N", 0.3333, 0.1667, 0.5321], ["N", 0.5, 0.5, 0.5321], ["N", 0.6667, 0.8333, 0.5321], ["N", 0.5, 0.0, 0.5321], ["N", 0.6667, 0.3333, 0.5321], ["N", 0.8333, 0.6667, 0.5321], ["N", 0.8333, 0.1667, 0.5321], ["Ga", 0.0, 0.5, 0.4901], ["Ga", 0.1667, 0.8333, 0.4901], ["Ga", 0.0, 0.0, 0.4901], ["Ga", 0.1667, 0.3333, 0.4901], ["Ga", 0.3333, 0.6667, 0.4901], ["Ga", 0.3333, 0.1667, 0.4901], ["Ga", 0.5, 0.5, 0.4901], ["Ga", 0.6667, 0.8333, 0.4901], ["Ga", 0.5, 0.0, 0.4901], ["Ga", 0.6667, 0.3333, 0.4901], ["Ga", 0.8333, 0.6667, 0.4901], ["Ga", 0.8333, 0.1667, 0.4901], ["N", 0.1667, 0.6667, 0.4764], ["N", 0.3333, 1.0, 0.4764], ["N", 0.1667, 0.1667, 0.4764], ["N", 0.3333, 0.5, 0.4764], ["N", 0.5, 0.8333, 0.4764], ["N", 0.5, 0.3333, 0.4764], ["N", 0.6667, 0.6667, 0.4764], ["N", 0.8333, 1.0, 0.4764], ["N", 0.6667, 0.1667, 0.4764], ["N", 0.8333, 0.5, 0.4764], ["N", 0.0, 0.8333, 0.4764], ["N", 1.0, 0.3333, 0.4764], ["Ga", 0.1667, 0.6667, 0.4345], ["Ga", 0.3333, 1.0, 0.4345], ["Ga", 0.1667, 0.1667, 0.4345], ["Ga", 0.3333, 0.5, 0.4345], ["Ga", 0.5, 0.8333, 0.4345], ["Ga", 0.5, 0.3333, 0.4345], ["Ga", 0.6667, 0.6667, 0.4345], ["Ga", 0.8333, 1.0, 0.4345], ["Ga", 0.6667, 0.1667, 0.4345], ["Ga", 0.8333, 0.5, 0.4345], ["Ga", 0.0, 0.8333, 0.4345], ["Ga", 1.0, 0.3333, 0.4345], ["N", 0.0, 0.5, 0.4207], ["N", 0.1667, 0.8333, 0.4207], ["N", 0.0, 0.0, 0.4207], ["N", 0.1667, 0.3333, 0.4207], ["N", 0.3333, 0.6667, 0.4207], ["N", 0.3333, 0.1667, 0.4207], ["N", 0.5, 0.5, 0.4207], ["N", 0.6667, 0.8333, 0.4207], ["N", 0.5, 0.0, 0.4207], ["N", 0.6667, 0.3333, 0.4207], ["N", 0.8333, 0.6667, 0.4207], ["N", 0.8333, 0.1667, 0.4207], ["Ga", 0.0, 0.5, 0.3788], ["Ga", 0.1667, 0.8333, 0.3788], ["Ga", 0.0, 0.0, 0.3788], ["Ga", 0.1667, 0.3333, 0.3788], ["Ga", 0.3333, 0.6667, 0.3788], ["Ga", 0.3333, 0.1667, 0.3788], ["Ga", 0.5, 0.5, 0.3788], ["Ga", 0.6667, 0.8333, 0.3788], ["Ga", 0.5, 0.0, 0.3788], ["Ga", 0.6667, 0.3333, 0.3788], ["Ga", 0.8333, 0.6667, 0.3788], ["Ga", 0.8333, 0.1667, 0.3788], ["N", 0.1667, 0.6667, 0.3651], ["N", 0.3333, 1.0, 0.3651], ["N", 0.1667, 0.1667, 0.3651], ["N", 0.3333, 0.5, 0.3651], ["N", 0.5, 0.8333, 0.3651], ["N", 0.5, 0.3333, 0.3651], ["N", 0.6667, 0.6667, 0.3651], ["N", 0.8333, 1.0, 0.3651], ["N", 0.6667, 0.1667, 0.3651], ["N", 0.8333, 0.5, 0.3651], ["N", 0.0, 0.8333, 0.3651], ["N", 1.0, 0.3333, 0.3651], ["H", 0.3333, 1.0, 0.3432], ["H", 0.1667, 0.1667, 0.3432], ["H", 0.3333, 0.5, 0.3432], ["H", 0.5, 0.8333, 0.3432], ["H", 0.6667, 0.6667, 0.3432], ["H", 0.6667, 0.1667, 0.3432], ["H", 0.8333, 0.5, 0.3432], ["H", 0.0, 0.8333, 0.3432], ["H", 1.0, 0.3333, 0.3432], ["Ga", 0.9993, 0.5018, 0.0015], ["Ga", 0.1663, 0.8328, 0.9983], ["Ga", 0.003, 0.0021, 0.0003], ["Ga", 0.1665, 0.3305, 0.0001], ["Ga", 0.3335, 0.6663, 0.0011], ["Ga", 0.3316, 0.164, 0.9999], ["Ga", 0.499, 0.4969, 0.9991], ["Ga", 0.6628, 0.8346, 0.0], ["Ga", 0.4971, 0.997, 0.0006], ["Ga", 0.6638, 0.3339, 0.0009], ["Ga", 0.8323, 0.668, 0.0006], ["Ga", 0.8346, 0.173, 0.9989], ["N", 0.1673, 0.6682, 0.0136], ["N", 0.3301, 0.9974, 0.0137], ["N", 0.1675, 0.1667, 0.0144], ["N", 0.3332, 0.4984, 0.0137], ["N", 0.4981, 0.8323, 0.0149], ["N", 0.4973, 0.3312, 0.0139], ["N", 0.6642, 0.6667, 0.0128], ["N", 0.8339, 0.0037, 0.0124], ["N", 0.6645, 0.1661, 0.0133], ["N", 0.8299, 0.5004, 0.0146], ["N", 0.0007, 0.8343, 0.0136], ["N", 0.0027, 0.3358, 0.0138], ["Ga", 0.1672, 0.6676, 0.0556], ["Ga", 0.3325, 0.9994, 0.0554], ["Ga", 0.1671, 0.1668, 0.0558], ["Ga", 0.3335, 0.4996, 0.0554], ["Ga", 0.4999, 0.8332, 0.0561], ["Ga", 0.4994, 0.333, 0.0556], ["Ga", 0.6661, 0.6664, 0.0552], ["Ga", 0.8336, 0.0008, 0.055], ["Ga", 0.6665, 0.1664, 0.0554], ["Ga", 0.8327, 0.5001, 0.056], ["Ga", 0.0008, 0.8337, 0.0554], ["Ga", 0.0007, 0.3335, 0.0556], ["N", 0.0, 0.5, 0.0694], ["N", 0.1667, 0.8333, 0.0694], ["N", 0.0, 0.0, 0.0694], ["N", 0.1667, 0.3333, 0.0694], ["N", 0.3333, 0.6667, 0.0694], ["N", 0.3333, 0.1667, 0.0694], ["N", 0.5, 0.5, 0.0694], ["N", 0.6667, 0.8333, 0.0694], ["N", 0.5, 0.0, 0.0694], ["N", 0.6667, 0.3333, 0.0694], ["N", 0.8333, 0.6667, 0.0694], ["N", 0.8333, 0.1667, 0.0694], ["Ga", 0.0, 0.5, 0.1114], ["Ga", 0.1667, 0.8333, 0.1114], ["Ga", 0.0, 0.0, 0.1114], ["Ga", 0.1667, 0.3333, 0.1114], ["Ga", 0.3333, 0.6667, 0.1114], ["Ga", 0.3333, 0.1667, 0.1114], ["Ga", 0.5, 0.5, 0.1114], ["Ga", 0.6667, 0.8333, 0.1114], ["Ga", 0.5, 0.0, 0.1114], ["Ga", 0.6667, 0.3333, 0.1114], ["Ga", 0.8333, 0.6667, 0.1114], ["Ga", 0.8333, 0.1667, 0.1114], ["N", 0.1667, 0.6667, 0.1251], ["N", 0.3333, 1.0, 0.1251], ["N", 0.1667, 0.1667, 0.1251], ["N", 0.3333, 0.5, 0.1251], ["N", 0.5, 0.8333, 0.1251], ["N", 0.5, 0.3333, 0.1251], ["N", 0.6667, 0.6667, 0.1251], ["N", 0.8333, 1.0, 0.1251], ["N", 0.6667, 0.1667, 0.1251], ["N", 0.8333, 0.5, 0.1251], ["N", 0.0, 0.8333, 0.1251], ["N", 1.0, 0.3333, 0.1251], ["Ga", 0.1667, 0.6667, 0.167], ["Ga", 0.3333, 1.0, 0.167], ["Ga", 0.1667, 0.1667, 0.167], ["Ga", 0.3333, 0.5, 0.167], ["Ga", 0.5, 0.8333, 0.167], ["Ga", 0.5, 0.3333, 0.167], ["Ga", 0.6667, 0.6667, 0.167], ["Ga", 0.8333, 1.0, 0.167], ["Ga", 0.6667, 0.1667, 0.167], ["Ga", 0.8333, 0.5, 0.167], ["Ga", 0.0, 0.8333, 0.167], ["Ga", 1.0, 0.3333, 0.167], ["N", 0.0, 0.5, 0.1808], ["N", 0.1667, 0.8333, 0.1808], ["N", 0.0, 0.0, 0.1808], ["N", 0.1667, 0.3333, 0.1808], ["N", 0.3333, 0.6667, 0.1808], ["N", 0.3333, 0.1667, 0.1808], ["N", 0.5, 0.5, 0.1808], ["N", 0.6667, 0.8333, 0.1808], ["N", 0.5, 0.0, 0.1808], ["N", 0.6667, 0.3333, 0.1808], ["N", 0.8333, 0.6667, 0.1808], ["N", 0.8333, 0.1667, 0.1808], ["Ga", 0.0, 0.5, 0.2227], ["Ga", 0.1667, 0.8333, 0.2227], ["Ga", 0.0, 0.0, 0.2227], ["Ga", 0.1667, 0.3333, 0.2227], ["Ga", 0.3333, 0.6667, 0.2227], ["Ga", 0.3333, 0.1667, 0.2227], ["Ga", 0.5, 0.5, 0.2227], ["Ga", 0.6667, 0.8333, 0.2227], ["Ga", 0.5, 0.0, 0.2227], ["Ga", 0.6667, 0.3333, 0.2227], ["Ga", 0.8333, 0.6667, 0.2227], ["Ga", 0.8333, 0.1667, 0.2227], ["N", 0.1667, 0.6667, 0.2364], ["N", 0.3333, 1.0, 0.2364], ["N", 0.1667, 0.1667, 0.2364], ["N", 0.3333, 0.5, 0.2364], ["N", 0.5, 0.8333, 0.2364], ["N", 0.5, 0.3333, 0.2364], ["N", 0.6667, 0.6667, 0.2364], ["N", 0.8333, 1.0, 0.2364], ["N", 0.6667, 0.1667, 0.2364], ["N", 0.8333, 0.5, 0.2364], ["N", 0.0, 0.8333, 0.2364], ["N", 1.0, 0.3333, 0.2364], ["H", 0.3333, 1.0, 0.2583], ["H", 0.1667, 0.1667, 0.2583], ["H", 0.3333, 0.5, 0.2583], ["H", 0.5, 0.8333, 0.2583], ["H", 0.6667, 0.6667, 0.2583], ["H", 0.6667, 0.1667, 0.2583], ["H", 0.8333, 0.5, 0.2583], ["H", 0.0, 0.8333, 0.2583], ["H", 1.0, 0.3333, 0.2583], ["Nd", 0.0107, 0.3085, 0.891], ["Nd", 0.7267, 0.1537, 0.814], ["O", 0.1057, 0.4148, 0.6909], ["O", 0.6802, 0.9695, 0.7569], ["O", 0.7772, 0.2521, 0.9083], ["O", 0.7131, 0.9602, 0.6936], ["O", 0.156, 0.797, 0.8694], ["O", 0.0322, 0.1127, 0.9095], ["O", 0.6505, 0.8484, 0.9609], ["O", 0.6376, 0.592, 0.8476], ["Ti", 0.6553, 0.0908, 0.8888], ["Ti", 0.172, 0.149, 0.9352], ["O", 0.783, 0.1212, 0.8615], ["O", 0.9575, 0.7788, 0.9095], ["O", 0.4752, 0.949, 0.7311], ["O", 0.0482, 0.4627, 0.7458], ["O", 0.1831, 0.029, 0.8466], ["O", 0.3437, 0.6517, 0.9613], ["O", 0.5161, 0.5216, 0.6423], ["Ti", 0.3664, 0.2935, 0.7587], ["O", 0.3145, 0.98, 0.6837], ["Nd", 0.2363, 0.9301, 0.7336], ["O", 0.4969, 0.1486, 0.8121], ["O", 0.0239, 0.0223, 0.9607], ["O", 0.4141, 0.6806, 0.7659], ["O", 0.1914, 0.3152, 0.7497], ["Ti", 0.6609, 0.0022, 0.6601], ["O", 0.9122, 0.4894, 0.6976], ["O", 0.4084, 0.2972, 0.8525], ["Ti", 0.3241, 0.4921, 0.9417], ["Ti", 0.0999, 0.9054, 0.8813], ["O", 0.6323, 0.3076, 0.6406], ["O", 0.0096, 0.5112, 0.6397], ["O", 0.2467, 0.6951, 0.6873], ["O", 0.1541, 0.8161, 0.9579], ["O", 0.8504, 0.6939, 0.9608], ["Nd", 0.8311, 0.8952, 0.929], ["O", 0.2267, 0.4749, 0.9102], ["O", 0.2009, 0.1027, 0.7549], ["Ti", 0.4914, 0.8153, 0.9349], ["O", 0.7472, 0.2465, 0.7326], ["O", 0.9469, 0.185, 0.7138], ["O", 0.3093, 0.68, 0.6377], ["O", 0.8469, 0.2318, 0.9613], ["Ti", 0.3144, 0.8371, 0.6607], ["O", 0.0474, 0.1095, 0.8162], ["O", 0.6643, 0.3508, 0.9602], ["Ti", 0.0551, 0.1102, 0.7324], ["O", 0.9453, 0.1109, 0.7674], ["O", 0.0501, 0.3663, 0.8032], ["O", 0.2104, 0.0178, 0.913], ["Ti", 0.2301, 0.2151, 0.8361], ["O", 0.0437, 0.8131, 0.8053], ["O", 0.5377, 0.4071, 0.7792], ["O", 0.7719, 0.3585, 0.7856], ["O", 0.8144, 0.1326, 0.6405], ["Ti", 0.6528, 0.6726, 0.6599], ["Nd", 0.8168, 0.5668, 0.8727], ["Nd", 0.0261, 0.1884, 0.6664], ["O", 0.1844, 0.324, 0.9602], ["O", 0.3365, 0.3159, 0.9176], ["Nd", 0.4961, 0.236, 0.6753], ["O", 0.9044, 0.52, 0.9151], ["O", 0.4877, 0.6628, 0.9181], ["O", 0.7111, 0.3428, 0.8469], ["Ti", 0.6131, 0.5984, 0.7234], ["O", 0.674, 0.7136, 0.7548], ["O", 0.6101, 0.4526, 0.9046], ["Ti", 0.1722, 0.5011, 0.8319], ["O", 0.1711, 0.384, 0.639], ["O", 0.8099, 0.8599, 0.8011], ["O", 0.3676, 0.5794, 0.8359], ["O", 0.5329, 0.9178, 0.8061], ["O", 0.5296, 0.6577, 0.6985], ["O", 0.4673, 0.9629, 0.962], ["Ti", 0.1563, 0.5307, 0.6578], ["Nd", 0.5579, 0.6173, 0.8054], ["O", 0.0342, 0.8109, 0.6883], ["Ti", 0.8191, 0.3596, 0.9426], ["Nd", 0.2934, 0.5513, 0.7252], ["Ti", 0.9125, 0.6446, 0.7083], ["O", 0.6161, 0.1122, 0.6848], ["O", 0.4809, 0.4671, 0.9596], ["Ti", 0.9795, 0.9115, 0.8227], ["O", 0.1757, 0.8408, 0.6394], ["O", 0.4859, 0.9601, 0.6407], ["Nd", 0.9931, 0.5849, 0.7823], ["O", 0.647, 0.8306, 0.6418], ["O", 0.7401, 0.6318, 0.6933], ["Ti", 0.5279, 0.2278, 0.8463], ["O", 0.1761, 0.6472, 0.8135], ["O", 0.3277, 0.147, 0.9602], ["O", 0.6502, 0.9476, 0.9098], ["O", 0.0185, 0.992, 0.6417], ["Ti", 0.6576, 0.0562, 0.7201], ["O", 0.798, 0.6931, 0.6392], ["O", 0.7411, 0.5095, 0.738], ["Ti", 0.9393, 0.3592, 0.7182], ["Ti", 0.1391, 0.9662, 0.6656], ["Ti", 0.8021, 0.9029, 0.7631], ["Ti", 0.0964, 0.2487, 0.7863], ["Ti", 0.6514, 0.3505, 0.7583], ["O", 0.379, 0.8684, 0.9142], ["Ti", 0.9845, 0.6812, 0.9409], ["O", 0.9321, 0.923, 0.7356], ["O", 0.1792, 0.3222, 0.8552], ["O", 0.0504, 0.4791, 0.8588], ["Ti", 0.5066, 0.3365, 0.9324], ["O", 0.4968, 0.164, 0.9191], ["O", 0.509, 0.0669, 0.8641], ["Nd", 0.3029, 0.8886, 0.8264], ["O", 0.3044, 0.8639, 0.7747], ["O", 0.0234, 0.7079, 0.7401], ["O", 0.9248, 0.8387, 0.8582], ["O", 0.3018, 0.1429, 0.6437], ["Nd", 0.4354, 0.5042, 0.8779], ["O", 0.1357, 0.0933, 0.6961], ["O", 0.285, 0.3029, 0.7992], ["O", 0.9732, 0.5172, 0.9629], ["Ti", 0.3603, 1.0, 0.9343], ["O", 0.438, 0.4355, 0.7294], ["O", 0.4689, 0.2166, 0.7417], ["Ti", 0.4704, 0.8633, 0.7694]]}, "structure_after_r2scan": {"lattice_angstrom": [[9.567, 5.524, 0.0], [-9.567, 5.524, 0.0], [0.0, 0.0, 46.646]], "sites_fractional": [["Ga", 0.9977, 0.5015, 0.601], ["Ga", 0.1664, 0.8323, 0.5998], ["Ga", 0.0013, 0.998, 0.6021], ["Ga", 0.1689, 0.3406, 0.6004], ["Ga", 0.3334, 0.669, 0.5991], ["Ga", 0.3308, 0.1664, 0.6043], ["Ga", 0.5015, 0.5018, 0.6028], ["Ga", 0.6649, 0.8318, 0.6017], ["Ga", 0.4981, 0.9981, 0.601], ["Ga", 0.6629, 0.3324, 0.6033], ["Ga", 0.8296, 0.6683, 0.602], ["Ga", 0.8315, 0.1651, 0.6007], ["N", 0.1644, 0.6663, 0.5864], ["N", 0.3338, 0.0021, 0.588], ["N", 0.1659, 0.1694, 0.5888], ["N", 0.3367, 0.5033, 0.5874], ["N", 0.5013, 0.8347, 0.587], ["N", 0.4955, 0.3327, 0.5888], ["N", 0.6639, 0.6673, 0.5871], ["N", 0.8343, 0.9981, 0.5884], ["N", 0.6652, 0.1653, 0.5882], ["N", 0.8301, 0.5007, 0.5888], ["N", 0.9997, 0.8327, 0.5879], ["N", 0.9968, 0.3331, 0.5878], ["Ga", 0.1661, 0.6666, 0.5452], ["Ga", 0.3339, 0.0012, 0.5461], ["Ga", 0.1672, 0.167, 0.5465], ["Ga", 0.3348, 0.5004, 0.5457], ["Ga", 0.5008, 0.8339, 0.5455], ["Ga", 0.499, 0.3332, 0.5468], ["Ga", 0.6659, 0.6665, 0.5459], ["Ga", 0.8335, 0.9993, 0.5462], ["Ga", 0.6663, 0.1668, 0.5462], ["Ga", 0.8324, 0.5001, 0.5465], ["Ga", 0.9995, 0.833, 0.5459], ["Ga", 0.9995, 0.3333, 0.5458], ["N", 0.0, 0.5, 0.5321], ["N", 0.1667, 0.8333, 0.5321], ["N", 0.0, 0.0, 0.5321], ["N", 0.1667, 0.3333, 0.5321], ["N", 0.3333, 0.6667, 0.5321], ["N", 0.3333, 0.1667, 0.5321], ["N", 0.5, 0.5, 0.5321], ["N", 0.6667, 0.8333, 0.5321], ["N", 0.5, 0.0, 0.5321], ["N", 0.6667, 0.3333, 0.5321], ["N", 0.8333, 0.6667, 0.5321], ["N", 0.8333, 0.1667, 0.5321], ["Ga", 0.0, 0.5, 0.4901], ["Ga", 0.1667, 0.8333, 0.4901], ["Ga", 0.0, 0.0, 0.4901], ["Ga", 0.1667, 0.3333, 0.4901], ["Ga", 0.3333, 0.6667, 0.4901], ["Ga", 0.3333, 0.1667, 0.4901], ["Ga", 0.5, 0.5, 0.4901], ["Ga", 0.6667, 0.8333, 0.4901], ["Ga", 0.5, 0.0, 0.4901], ["Ga", 0.6667, 0.3333, 0.4901], ["Ga", 0.8333, 0.6667, 0.4901], ["Ga", 0.8333, 0.1667, 0.4901], ["N", 0.1667, 0.6667, 0.4764], ["N", 0.3333, 1.0, 0.4764], ["N", 0.1667, 0.1667, 0.4764], ["N", 0.3333, 0.5, 0.4764], ["N", 0.5, 0.8333, 0.4764], ["N", 0.5, 0.3333, 0.4764], ["N", 0.6667, 0.6667, 0.4764], ["N", 0.8333, 1.0, 0.4764], ["N", 0.6667, 0.1667, 0.4764], ["N", 0.8333, 0.5, 0.4764], ["N", 0.0, 0.8333, 0.4764], ["N", 1.0, 0.3333, 0.4764], ["Ga", 0.1667, 0.6667, 0.4345], ["Ga", 0.3333, 1.0, 0.4345], ["Ga", 0.1667, 0.1667, 0.4345], ["Ga", 0.3333, 0.5, 0.4345], ["Ga", 0.5, 0.8333, 0.4345], ["Ga", 0.5, 0.3333, 0.4345], ["Ga", 0.6667, 0.6667, 0.4345], ["Ga", 0.8333, 1.0, 0.4345], ["Ga", 0.6667, 0.1667, 0.4345], ["Ga", 0.8333, 0.5, 0.4345], ["Ga", 0.0, 0.8333, 0.4345], ["Ga", 1.0, 0.3333, 0.4345], ["N", 0.0, 0.5, 0.4207], ["N", 0.1667, 0.8333, 0.4207], ["N", 0.0, 0.0, 0.4207], ["N", 0.1667, 0.3333, 0.4207], ["N", 0.3333, 0.6667, 0.4207], ["N", 0.3333, 0.1667, 0.4207], ["N", 0.5, 0.5, 0.4207], ["N", 0.6667, 0.8333, 0.4207], ["N", 0.5, 0.0, 0.4207], ["N", 0.6667, 0.3333, 0.4207], ["N", 0.8333, 0.6667, 0.4207], ["N", 0.8333, 0.1667, 0.4207], ["Ga", 0.0, 0.5, 0.3788], ["Ga", 0.1667, 0.8333, 0.3788], ["Ga", 0.0, 0.0, 0.3788], ["Ga", 0.1667, 0.3333, 0.3788], ["Ga", 0.3333, 0.6667, 0.3788], ["Ga", 0.3333, 0.1667, 0.3788], ["Ga", 0.5, 0.5, 0.3788], ["Ga", 0.6667, 0.8333, 0.3788], ["Ga", 0.5, 0.0, 0.3788], ["Ga", 0.6667, 0.3333, 0.3788], ["Ga", 0.8333, 0.6667, 0.3788], ["Ga", 0.8333, 0.1667, 0.3788], ["N", 0.1667, 0.6667, 0.3651], ["N", 0.3333, 1.0, 0.3651], ["N", 0.1667, 0.1667, 0.3651], ["N", 0.3333, 0.5, 0.3651], ["N", 0.5, 0.8333, 0.3651], ["N", 0.5, 0.3333, 0.3651], ["N", 0.6667, 0.6667, 0.3651], ["N", 0.8333, 1.0, 0.3651], ["N", 0.6667, 0.1667, 0.3651], ["N", 0.8333, 0.5, 0.3651], ["N", 0.0, 0.8333, 0.3651], ["N", 1.0, 0.3333, 0.3651], ["H", 0.3333, 1.0, 0.3432], ["H", 0.1667, 0.1667, 0.3432], ["H", 0.3333, 0.5, 0.3432], ["H", 0.5, 0.8333, 0.3432], ["H", 0.6667, 0.6667, 0.3432], ["H", 0.6667, 0.1667, 0.3432], ["H", 0.8333, 0.5, 0.3432], ["H", 0.0, 0.8333, 0.3432], ["H", 1.0, 0.3333, 0.3432], ["Ga", 0.0001, 0.4999, 0.0015], ["Ga", 0.1664, 0.8304, 0.998], ["Ga", 0.006, 0.0024, 0.0004], ["Ga", 0.1689, 0.3306, 1.0], ["Ga", 0.336, 0.6662, 0.0003], ["Ga", 0.3343, 0.1636, 0.9994], ["Ga", 0.5005, 0.4964, 0.9991], ["Ga", 0.6653, 0.8345, 0.9997], ["Ga", 0.4987, 0.9976, 0.0004], ["Ga", 0.666, 0.3336, 0.0005], ["Ga", 0.834, 0.668, 0.0003], ["Ga", 0.8358, 0.1718, 0.9995], ["N", 0.1692, 0.6667, 0.0134], ["N", 0.3305, 0.9961, 0.0134], ["N", 0.1707, 0.167, 0.0142], ["N", 0.3353, 0.4987, 0.0136], ["N", 0.5002, 0.8325, 0.0144], ["N", 0.4995, 0.3307, 0.0137], ["N", 0.666, 0.6664, 0.0128], ["N", 0.8361, 0.0029, 0.0125], ["N", 0.666, 0.1663, 0.0135], ["N", 0.8316, 0.5004, 0.0144], ["N", 0.0023, 0.8337, 0.0136], ["N", 0.0047, 0.335, 0.0139], ["Ga", 0.1675, 0.6675, 0.0554], ["Ga", 0.3324, 0.9992, 0.0552], ["Ga", 0.1676, 0.167, 0.0557], ["Ga", 0.3336, 0.4997, 0.0553], ["Ga", 0.5, 0.8332, 0.0558], ["Ga", 0.4996, 0.3329, 0.0555], ["Ga", 0.6663, 0.6664, 0.0551], ["Ga", 0.8338, 0.0006, 0.055], ["Ga", 0.6664, 0.1665, 0.0554], ["Ga", 0.8327, 0.5001, 0.0559], ["Ga", 0.0009, 0.8335, 0.0553], ["Ga", 0.001, 0.3335, 0.0556], ["N", 0.0, 0.5, 0.0694], ["N", 0.1667, 0.8333, 0.0694], ["N", 0.0, 0.0, 0.0694], ["N", 0.1667, 0.3333, 0.0694], ["N", 0.3333, 0.6667, 0.0694], ["N", 0.3333, 0.1667, 0.0694], ["N", 0.5, 0.5, 0.0694], ["N", 0.6667, 0.8333, 0.0694], ["N", 0.5, 0.0, 0.0694], ["N", 0.6667, 0.3333, 0.0694], ["N", 0.8333, 0.6667, 0.0694], ["N", 0.8333, 0.1667, 0.0694], ["Ga", 0.0, 0.5, 0.1114], ["Ga", 0.1667, 0.8333, 0.1114], ["Ga", 0.0, 0.0, 0.1114], ["Ga", 0.1667, 0.3333, 0.1114], ["Ga", 0.3333, 0.6667, 0.1114], ["Ga", 0.3333, 0.1667, 0.1114], ["Ga", 0.5, 0.5, 0.1114], ["Ga", 0.6667, 0.8333, 0.1114], ["Ga", 0.5, 0.0, 0.1114], ["Ga", 0.6667, 0.3333, 0.1114], ["Ga", 0.8333, 0.6667, 0.1114], ["Ga", 0.8333, 0.1667, 0.1114], ["N", 0.1667, 0.6667, 0.1251], ["N", 0.3333, 1.0, 0.1251], ["N", 0.1667, 0.1667, 0.1251], ["N", 0.3333, 0.5, 0.1251], ["N", 0.5, 0.8333, 0.1251], ["N", 0.5, 0.3333, 0.1251], ["N", 0.6667, 0.6667, 0.1251], ["N", 0.8333, 1.0, 0.1251], ["N", 0.6667, 0.1667, 0.1251], ["N", 0.8333, 0.5, 0.1251], ["N", 0.0, 0.8333, 0.1251], ["N", 1.0, 0.3333, 0.1251], ["Ga", 0.1667, 0.6667, 0.167], ["Ga", 0.3333, 1.0, 0.167], ["Ga", 0.1667, 0.1667, 0.167], ["Ga", 0.3333, 0.5, 0.167], ["Ga", 0.5, 0.8333, 0.167], ["Ga", 0.5, 0.3333, 0.167], ["Ga", 0.6667, 0.6667, 0.167], ["Ga", 0.8333, 1.0, 0.167], ["Ga", 0.6667, 0.1667, 0.167], ["Ga", 0.8333, 0.5, 0.167], ["Ga", 0.0, 0.8333, 0.167], ["Ga", 1.0, 0.3333, 0.167], ["N", 0.0, 0.5, 0.1808], ["N", 0.1667, 0.8333, 0.1808], ["N", 0.0, 0.0, 0.1808], ["N", 0.1667, 0.3333, 0.1808], ["N", 0.3333, 0.6667, 0.1808], ["N", 0.3333, 0.1667, 0.1808], ["N", 0.5, 0.5, 0.1808], ["N", 0.6667, 0.8333, 0.1808], ["N", 0.5, 0.0, 0.1808], ["N", 0.6667, 0.3333, 0.1808], ["N", 0.8333, 0.6667, 0.1808], ["N", 0.8333, 0.1667, 0.1808], ["Ga", 0.0, 0.5, 0.2227], ["Ga", 0.1667, 0.8333, 0.2227], ["Ga", 0.0, 0.0, 0.2227], ["Ga", 0.1667, 0.3333, 0.2227], ["Ga", 0.3333, 0.6667, 0.2227], ["Ga", 0.3333, 0.1667, 0.2227], ["Ga", 0.5, 0.5, 0.2227], ["Ga", 0.6667, 0.8333, 0.2227], ["Ga", 0.5, 0.0, 0.2227], ["Ga", 0.6667, 0.3333, 0.2227], ["Ga", 0.8333, 0.6667, 0.2227], ["Ga", 0.8333, 0.1667, 0.2227], ["N", 0.1667, 0.6667, 0.2364], ["N", 0.3333, 1.0, 0.2364], ["N", 0.1667, 0.1667, 0.2364], ["N", 0.3333, 0.5, 0.2364], ["N", 0.5, 0.8333, 0.2364], ["N", 0.5, 0.3333, 0.2364], ["N", 0.6667, 0.6667, 0.2364], ["N", 0.8333, 1.0, 0.2364], ["N", 0.6667, 0.1667, 0.2364], ["N", 0.8333, 0.5, 0.2364], ["N", 0.0, 0.8333, 0.2364], ["N", 1.0, 0.3333, 0.2364], ["H", 0.3333, 1.0, 0.2583], ["H", 0.1667, 0.1667, 0.2583], ["H", 0.3333, 0.5, 0.2583], ["H", 0.5, 0.8333, 0.2583], ["H", 0.6667, 0.6667, 0.2583], ["H", 0.6667, 0.1667, 0.2583], ["H", 0.8333, 0.5, 0.2583], ["H", 0.0, 0.8333, 0.2583], ["H", 1.0, 0.3333, 0.2583], ["Nd", 0.0178, 0.3052, 0.8893], ["Nd", 0.7212, 0.1614, 0.8168], ["O", 0.1214, 0.4171, 0.6917], ["O", 0.692, 0.9703, 0.7565], ["O", 0.7886, 0.2364, 0.9082], ["O", 0.7273, 0.9696, 0.694], ["O", 0.1783, 0.7986, 0.8699], ["O", 0.0378, 0.1106, 0.9094], ["O", 0.6598, 0.8456, 0.9605], ["O", 0.6404, 0.5853, 0.8482], ["Ti", 0.6789, 0.0769, 0.8874], ["Ti", 0.1781, 0.1475, 0.9348], ["O", 0.8085, 0.1232, 0.8596], ["O", 0.9599, 0.7703, 0.909], ["O", 0.4861, 0.9573, 0.7318], ["O", 0.072, 0.4739, 0.7461], ["O", 0.1901, 0.0212, 0.8471], ["O", 0.355, 0.6539, 0.9606], ["O", 0.522, 0.5282, 0.6425], ["Ti", 0.3816, 0.2979, 0.7593], ["O", 0.323, 0.9831, 0.6844], ["Nd", 0.2448, 0.9263, 0.7332], ["O", 0.4975, 0.153, 0.8168], ["O", 0.0312, 0.021, 0.9609], ["O", 0.423, 0.6833, 0.7654], ["O", 0.2069, 0.3182, 0.7511], ["Ti", 0.6694, 0.0073, 0.6609], ["O", 0.9311, 0.4977, 0.6987], ["O", 0.4094, 0.2862, 0.8572], ["Ti", 0.3263, 0.4881, 0.9408], ["Ti", 0.1093, 0.8959, 0.8815], ["O", 0.6402, 0.3126, 0.6411], ["O", 0.019, 0.5129, 0.6404], ["O", 0.2594, 0.6975, 0.6883], ["O", 0.1508, 0.8041, 0.9581], ["O", 0.8527, 0.6919, 0.9605], ["Nd", 0.8464, 0.8902, 0.93], ["O", 0.2263, 0.4692, 0.9098], ["O", 0.2208, 0.1056, 0.7523], ["Ti", 0.5046, 0.8097, 0.9342], ["O", 0.7669, 0.2532, 0.734], ["O", 0.9631, 0.1913, 0.7148], ["O", 0.3155, 0.6804, 0.6381], ["O", 0.8468, 0.2259, 0.962], ["Ti", 0.3199, 0.8378, 0.6616], ["O", 0.0593, 0.1059, 0.8168], ["O", 0.6667, 0.3467, 0.9598], ["Ti", 0.0689, 0.113, 0.7328], ["O", 0.9611, 0.1104, 0.768], ["O", 0.0691, 0.3724, 0.803], ["O", 0.2165, 0.0128, 0.9134], ["Ti", 0.2402, 0.2102, 0.8371], ["O", 0.0598, 0.8123, 0.8047], ["O", 0.5541, 0.4228, 0.7797], ["O", 0.7903, 0.3733, 0.7873], ["O", 0.824, 0.1376, 0.6411], ["Ti", 0.6601, 0.6766, 0.6605], ["Nd", 0.8121, 0.5653, 0.8738], ["Nd", 0.0282, 0.1898, 0.6677], ["O", 0.1892, 0.3232, 0.9603], ["O", 0.3405, 0.3169, 0.9177], ["Nd", 0.4982, 0.2291, 0.6754], ["O", 0.9026, 0.5084, 0.9148], ["O", 0.4894, 0.6554, 0.9169], ["O", 0.7144, 0.3377, 0.8505], ["Ti", 0.6258, 0.6027, 0.7238], ["O", 0.6842, 0.7169, 0.7551], ["O", 0.6161, 0.4607, 0.9051], ["Ti", 0.1857, 0.5048, 0.832], ["O", 0.1736, 0.3792, 0.6395], ["O", 0.8207, 0.854, 0.8014], ["O", 0.3815, 0.5789, 0.8356], ["O", 0.5421, 0.9273, 0.8056], ["O", 0.5374, 0.6589, 0.6987], ["O", 0.4775, 0.9723, 0.9617], ["Ti", 0.1653, 0.5306, 0.6585], ["Nd", 0.5721, 0.6257, 0.8062], ["O", 0.0469, 0.817, 0.6892], ["Ti", 0.8205, 0.3505, 0.942], ["Nd", 0.3091, 0.549, 0.7253], ["Ti", 0.925, 0.6503, 0.7093], ["O", 0.6251, 0.1169, 0.6858], ["O", 0.4857, 0.4669, 0.9597], ["Ti", 0.9916, 0.9062, 0.8227], ["O", 0.182, 0.843, 0.6399], ["O", 0.4918, 0.9633, 0.6415], ["Nd", 0.0168, 0.5893, 0.7824], ["O", 0.6542, 0.835, 0.6424], ["O", 0.7529, 0.6412, 0.6936], ["Ti", 0.5316, 0.2194, 0.8524], ["O", 0.1944, 0.6536, 0.8139], ["O", 0.3377, 0.1502, 0.9597], ["O", 0.673, 0.9343, 0.9084], ["O", 0.0259, 0.0003, 0.642], ["Ti", 0.6707, 0.0638, 0.7213], ["O", 0.8049, 0.697, 0.6395], ["O", 0.7561, 0.5192, 0.7378], ["Ti", 0.9578, 0.3668, 0.7194], ["Ti", 0.146, 0.9726, 0.6661], ["Ti", 0.8155, 0.9061, 0.7635], ["Ti", 0.1101, 0.2486, 0.7875], ["Ti", 0.6687, 0.3656, 0.7599], ["O", 0.4051, 0.8789, 0.9135], ["Ti", 0.9846, 0.6709, 0.941], ["O", 0.9439, 0.9256, 0.7355], ["O", 0.1905, 0.3215, 0.8551], ["O", 0.0594, 0.478, 0.8581], ["Ti", 0.5124, 0.3412, 0.9328], ["O", 0.5025, 0.1737, 0.9165], ["O", 0.5314, 0.0538, 0.8637], ["Nd", 0.3116, 0.8926, 0.8256], ["O", 0.3125, 0.8664, 0.7746], ["O", 0.0382, 0.7127, 0.7409], ["O", 0.9349, 0.8212, 0.8571], ["O", 0.3112, 0.1434, 0.6437], ["Nd", 0.4376, 0.497, 0.8775], ["O", 0.1441, 0.0998, 0.6951], ["O", 0.2985, 0.2929, 0.7999], ["O", 0.9724, 0.5095, 0.9629], ["Ti", 0.3783, 0.0082, 0.9329], ["O", 0.4493, 0.4367, 0.7291], ["O", 0.493, 0.2286, 0.7437], ["Ti", 0.4788, 0.8663, 0.7691]]}, "definitions": "The barrier for holes is the channel's valence edge less the insulator's, and that for electrons is the insulator's conduction edge less the channel's. By our own rule, the glass's valence edge passes over one filled level for every 20 anions, which in oxides usually puts it 0.2 to 0.7 eV under the highest, and with nitrogen can put it further. Its conduction edge passes over up to as many empty levels that are spread over fewer than ten atoms.", "run_times": ["r²SCAN and HSE06 on the channel's crystal in our DFT code (4 atoms): 11 s on 16 vCPUs (Intel Xeon).", "melt, quench and vibrations of the glass with PET-MAD, 6 runs (97 atoms): 1,453 to 2,332 s each on 4 vCPUs (AMD EPYC).", "r²SCAN relaxation of the glass in our DFT code, 6 runs (97 atoms): 340 to 1,098 s each on 16 vCPUs (Intel Xeon).", "levels of the glass in our DFT code, once with HSE06 and twice with dielectric-dependent PBE0, 6 runs (97 atoms): 421 to 901 s each on 16 vCPUs (Intel Xeon).", "melt and quench of the insulator on the channel with PET-MAD, 10 runs (291 atoms): 588 to 1,974 s each on 16 vCPUs (AMD EPYC, Intel Xeon).", "r²SCAN relaxation of the stack in our DFT code, 10 runs (381 atoms): 608 to 1,703 s each on 16 vCPUs (Intel Xeon)."]}